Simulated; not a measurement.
{"formula": "Li6PS5I", "space_group": "Cc", "property": "effective masses", "method": {"name": "r²SCAN without spin–orbit coupling or phonons, as the bare bands' conductivity masses, averaged over each edge's carriers at 300 K", "program": "The DFT code and BoltzTraP2 26.3.1", "known_error": "In our tests against HSE06 with spin–orbit coupling, r²SCAN's mean masses were 8% off for the electrons of 12 semiconductors and 13% off for the holes of nine, which were mostly too light."}, "notes": ["A carrier's mass is the harmonic mean over directions.", "The distance to the next band is the least at one k-point, among the states within 0.1 eV of the edge.", "Spin–orbit coupling on its heavy atoms can change the masses markedly.", "The remaining notes are on the crystal's structure and ground state.", "The gap in r²SCAN is typically 20 to 30% too narrow, by our tests."], "caution": "The crystal's structure or ground state is in some doubt; see the notes after the results.", "values": {"electron_mass_mₑ": 0.45, "electron_masses_by_direction_mₑ": {"along b": 0.45, "across that direction": 0.46}, "electron_density_of_states_mass_mₑ": 0.44, "effective_density_of_conduction_states_at_300_K_per_cm3": 7.3e+18, "conduction_bottom_at": "Γ", "distance_to_the_next_conduction_band_eV": 0.64, "hole_mass_mₑ": 2.4, "hole_masses_by_direction_mₑ": {"along c": 1.7, "normal to the bc plane": 2.8, "along b": 3.3}, "hole_density_of_states_mass_mₑ": 2.7, "effective_density_of_valence_states_at_300_K_per_cm3": 1.1e+20, "valence_top_at": "Γ", "distance_to_the_next_valence_band_eV": 0.01}, "structure": {"cell": {"a": 12.497, "b": 7.227, "c": 12.294, "beta": 109.38}, "sites": [["Li", "4a", 0.0223, -0.0108, 0.001], ["Li", "4a", 0, 0.4906, 0.5], ["Li", "4a", 0.194, 0.0618, 0.2673], ["Li", "4a", 0.1922, 0.4533, 0.2646], ["Li", "4a", 0.2048, 0.3162, 0.0106], ["Li", "4a", 0.4194, 0.2504, 0.6729], ["P", "4a", 0.4572, 0.2546, 0.2397], ["S", "4a", 0.0841, 0.2554, 0.1168], ["S", "4a", 0.1314, 0.2433, 0.8025], ["S", "4a", 0.3973, 0.0197, 0.2933], ["S", "4a", 0.3981, 0.4864, 0.2972], ["S", "4a", 0.405, 0.2591, 0.063], ["I", "4a", 0.2015, 0.266, 0.4827]], "relaxed_in": "r²SCAN", "starting_structure": "a calculated one from the Materials Project"}, "ground_state": {"method": "r²SCAN", "program": "dft", "energy_above_hull_meV_per_atom": 0, "magnetic_order": "none"}, "notes_on_the_results": {"notes": ["The remaining notes are on the crystal's structure and ground state.", "The competing phase LiI in space group P6_3mc has its ions in tetrahedra, and isn't the usual form, which is rock salt.", "Learned potentials relaxed some other structures of this formula and put them higher, and DFT didn't calculate them, so one may still be lower."]}, "run_times": {"this_property": ["r²SCAN single point with band energies, 6 runs (26 atoms, 24 k-points): from 15 s (bands at 32 k-points) to 78 s (bands at 320 k-points) on 16 vCPUs (AMD EPYC), summing to 4.6 min.", "BoltzTraP2, band interpolation and Boltzmann transport (26 atoms, 12 bands, 512 irreducible k-points): 18 s on 4 vCPUs (AMD EPYC).", "Together these used 75 vCPU-minutes."]}}